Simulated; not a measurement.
{"film": "amorphous In–Ga–Zn oxide (In:Ga:Zn = 3:2:1)", "defect": "one added F", "series": "Added F atoms in amorphous In–Ga–Zn oxide (In:Ga:Zn = 3:2:1), from site to site", "method": "Plane-wave PAW DFT in our DFT code, at the one k-point (¼, ¼, ¼) and at the film's own fixed lattice. r²SCAN found the structures, with the middle of a smooth cutoff at 330 eV in the searches and then at 540 eV. HSE06, DD-PBE0 and HISS are single points at those structures, at 510 eV. DD-PBE0 has 1/ε∞ = 0.267 of exact exchange, by the film's calculated ε∞, and HISS is a double range-separated hybrid. An even number of electrons was relaxed without spin, and then tested for a lower magnetic state in r²SCAN, but not in the hybrids. \"HSE06, relaxed\" is no single point, but has each structure converged again in HSE06. At each charge DFT relaxed starting structures about the site. Where a first round of those gave a form of the wanted sort, with an even number of electrons, a learned potential proposed more. The lowest form of that sort was taken, which needn't be the lowest in the cell. Where hops were searched, it then settled, step by step, into any lower minimum that it reaches with its charge kept, either over less than 0.2 eV or, if that minimum is no hop away, by a way no higher than its lowest hop. The film wasn't annealed about it. Only the ion F⁻ was searched, between the film's atoms or in the place of an O that it pushes out. The first starts lay within about 3.5 Å of the chosen O, and were followed wherever they relaxed to. A formation energy has the Fermi level at the same method's conduction edge, counts F from ½F₂ at rest, and has Kumagai and Oba's correction for a charge's images. The edges are from a 2×2×2 mesh through Γ. Electrons that spread over more than a quarter of the atoms are the band's, and give no value. Atoms' charges and spins, lengths and harmonic wavenumbers are r²SCAN's, the last with all but the defect's own atoms held. A free energy adds the ideal gases, those atoms' modes and an O₂'s spin states, less the chosen O's three modes for each O of the film that those atoms include or replace, and no other change in the film's vibrations or edges. To see whether the glass itself had relaxed, each of r²SCAN's forms was undone and relaxed, which can miss a gain. A form one hop away wasn't, and may include one. It's the end of a hop that was recorded, and others may end lower. In, Ga and Zn count as bonded to O, F or N within 2.65, 2.35 and 2.5 Å, and to Cl within 0.35 more. Two anions are bonded within 2.1 Å, or 2.3 with Cl. A metal's count of O leaves out an added O₂. Its bond to O is broken or made if it passes that length by 0.15 Å on both sides. Coordinates are in Å from the middle of the defect's anions, or from the O that has most of a lone hole, as are a form's distances to the chosen site and to other forms. The film's change leaves out any atom that is added or taken out, with its bonds.", "film's_making": "The film is modelled by 8 cubic, periodic and stoichiometric cells of 174 atoms, with no surface and no hydrogen of their own. A learned potential cooled each from a melt, at 10 K/ps from 1,900 to 700 K, at no pressure. r²SCAN relaxed the cells to zero pressure, though a cube keeps a shear stress of about 1 GPa, and aged them: it put a vacancy (neutral, and +2) or a proton at each O, or a hydride beside each metal atom, relaxed, undid that and relaxed again, and kept any form that was over 0.04 eV lower with no O–O or metal–metal bond. A wider search can still find lower ones. A sputtered or ALD film isn't made so, and its structure may differ.", "known_errors": "At 30 sites of ten such defects in three compositions, r²SCAN's search was repeated with up to twice the starts and other random shakes. Of their 55 forms, 51 kept their energy within 0.05 eV. The other four differed by 0.3 to 0.5 eV (20 to 35% of r²SCAN's mean gap), two each way, so a search can miss a lower form. In cells four times as large, relaxed again in r²SCAN at the lower cutoff and with no new search, 55 formation energies moved by 0.13 eV, and 39 levels by 0.12 (root mean squares; both about 9% of that gap). Those of charged added O, of two holes and of two trapped electrons moved by up to 0.5. At the same structures, 16 r²SCAN levels differed in VASP by 0.04 eV, and 47 formation energies by 0.08 (root mean squares; 3 and 6% of that gap).", "lab_check": "No energy or level of this defect in an amorphous film was compared with a measurement, so those and their trends with composition are unchecked. In crystals, the enthalpies of making ZnF₂ and GaF₃ from their metals' oxides and F₂, with O₂ given off, were compared with measured ones, at 298 K and with r²SCAN's harmonic modes. HSE06's were 2.5% off (0.05 eV for each F; a root mean square), within our bar of 0.2 eV, r²SCAN's and DD-PBE0's 3%, and HISS's 6%. HSE06's gap of amorphous InGaZnO₄ is 21% under measured ones, and DD-PBE0's and HISS's are 8 to 9% over.", "cell": {"atoms": "In36 Ga24 Zn12 O102", "side_Å": 13.07, "film's_density_g/cm³": 6.15}, "site": "cell 1, site 159, an O that was chosen at random, apart from its cell's others", "cell's_gap_eV": {"r²SCAN": 1.32, "HSE06": 2.41, "DD-PBE0": 3.26, "HISS": 3.31, "HSE06, relaxed": 2.5}, "calculated_static_permittivity_in_the_correction": 14.0, "charges": [{"charge": "−1", "starting_structures": "45", "it_is": "a fluoride ion", "its_anions": [{"atom": "F", "its_metals_(and_how_many_O_each_has)": "In at 2.07 Å (4 O), Zn at 2.11 Å (5 O)", "Bader_charge_e": -0.79}], "from_the_chosen_site_Å": 4.98, "film's_change": {"furthest_move": "O by 0.64 Å", "move_over_0.5_Å": "1 O", "bonds_made": "1 In–O"}, "atoms_within_3.5_Å_xyz": "F 0.00 0.00 0.00; In -0.84 1.24 1.43; Zn 1.32 -1.61 -0.32; Ga -1.38 -1.12 -1.91; O -1.96 0.57 -1.64; O 2.63 -0.27 0.55; O -0.32 -2.47 -1.21; O 1.87 -0.58 -2.05; O -1.45 -0.73 2.39; O 1.03 1.70 2.28; O 0.67 -2.93 1.27; O -2.83 1.32 0.98; Ga 2.38 0.44 2.21; O 0.35 2.45 -2.29; In 2.99 0.95 -1.27", "its_own_atoms'_wavenumbers_cm⁻¹": [426, 239, 143], "formation_energy_eV": {"r²SCAN": -2.99, "HSE06": -2.98, "DD-PBE0": -3.39, "HISS": -3.68, "HSE06, relaxed": -3.03}, "of_which_the_images'_correction_in_r²SCAN_eV": 0.09, "to_add_for_a_free_energy_eV": {"against": "1 bar of F₂", "100 °C": 0.31, "250 °C": 0.43}}], "note_on_the_runs": "A run of rough relaxations has up to four, with the time of all and the steps of the longest.", "run_times": ["rough r²SCAN relaxations of a search, in our DFT code, 13 runs (174 to 175 atoms): 91 to 756 s each on 4 vCPUs (AMD EPYC, Intel Xeon).", "relaxations with a learned potential, and not DFT (175 atoms): 7 s on one shared H100.", "r²SCAN relaxation and single point, in our DFT code (175 atoms): 399 s on 8 vCPUs (Intel Xeon).", "single points in HSE06, DD-PBE0, HISS, with the search for lower states, in our DFT code (175 atoms): 73 s on one H100.", "HSE06 relaxation and single point, in our DFT code (175 atoms): 51 s on one H100.", "r²SCAN force constants by finite differences, in our DFT code, 2 runs (174 to 175 atoms): 267 to 426 s each on 8 vCPUs (AMD EPYC, Intel Xeon).", "the molecule F₂ in each method, with its modes, in our DFT code (2 atoms): 270 s on 8 vCPUs (AMD EPYC).", "rough r²SCAN relaxations of a search, in our DFT code (174 atoms): 8 s on one H200.", "r²SCAN relaxation and single point, in our DFT code (174 atoms): 12 s on one H200.", "single points in HSE06, DD-PBE0, HISS, with the search for lower states, in our DFT code (174 atoms): 38 s on one H200.", "HSE06 relaxation and single point, in our DFT code (174 atoms): 20 s on one H200.", "single points in r²SCAN, HSE06, DD-PBE0, HISS, with the search for lower states, in our DFT code (174 atoms): 121 s on one H200.", "single points in HSE06, with the search for lower states, in our DFT code (174 atoms): 51 s on one H200."]}